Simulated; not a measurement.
{"step": "SiH2F* → SiH2* + F*", "face": "C54-TiSi₂(131)", "about": "Part of a network of reactions for the thermal atomic layer deposition of TiSi2 on itself. The slab was cut from the crystal at rev-vdW-DF2's lattice (a = 4.805, b = 8.267, c = 8.541 Å), and is 7.5 Å thick, with its lowest 50% of atoms held and Si and Ti outermost. In rev-vdW-DF2 its surface energy is 10% above that of the lowest face that was tried, (111), at chemical potentials midway between those of the film's equilibria with its two neighbouring solids. In rev-vdW-DF2's tests of this slab with Cl, CO and an adatom, a finer k-mesh than the energies' moved an energy of adsorption by up to 0.01 eV (0.8%), a wider cell (where the site was the same) by 0.008 eV (0.5%), and more held layers by 0.01 eV (0.7%), where the percentages are of those energies' mean size. By rev-vdW-DF2's static energies this ending would take up more Si even at the film's Si-poor limit, so a lone fragment here binds to a face that would probably be partly covered. The film is taken to be this form of the crystal, though it may grow in another, or be amorphous.", "method": "Plane-wave PAW DFT in our DFT code. rev-vdW-DF2 made the structures and vibrations, from starts that learned potentials proposed, and r²SCAN+rVV10, optB88-vdW and RPBE are single points on those structures. optB88-vdW is close kin to rev-vdW-DF2, so their agreement shows little, and RPBE has no dispersion, so it binds large fragments too weakly. A star marks what is adsorbed. Each fragment is alone in its cell on a clean face, where a film that grows is crowded and rough. Energies are electronic, with no zero-point energy unless they say so. The slab is Ti24Si48, with its lowest 36 atoms held, in a cell of 1.11 nm² by 25 Å, with a dipole correction. Its k-mesh is 2×2 shifted for structures and 3×3 shifted for energies, which are extrapolated from a Gaussian smearing of 0.2 eV. Each energy had a search for lower electronic states. rev-vdW-DF2's also tested for a magnet, and the other methods have spin only where it found one. Wavenumbers are with the slab held still, so by the reduced mass the stretch of a bond to one of its atoms is too low, by up to about half where that atom is much the lighter. Reactants and products are each at their lowest found, and apart, from runs that aren't among those timed here. Atoms count as bonded within 1.22 times the sum of their covalent radii plus 0.1 Å, and hollows of different stacking aren't told apart.", "search": "The learned potential PET-MAD began 18 scans and 40 guesses with the bonds half made, and refined the lowest, which it also tried at 24 other places. Another learned potential climbed from 32 copies of the lowest tops. DFT tried 3 of the lowest paths, and a lower one may exist. Moves between sites and conformers are taken to be faster than the step. One calculator jumped between all these structures, which is the likely cause of any warning on its trajectory's energy.", "known_errors": ["Against 15 barriers of small molecules on Ru, Rh, Ir and NiAl, derived from measurements (three are those of functionals that match molecular beams, one of them RPBE), the mean absolute error was 0.41 eV (46% of the mean size) in rev-vdW-DF2, 0.50 (55%) in r²SCAN+rVV10, 0.35 (39%) in optB88-vdW and 0.16 (18%) in RPBE. On average rev-vdW-DF2 put the 7 from the gas 0.56 eV (77%) too low, the 5 splittings on the surface 0.29 eV (31%) too low and the 3 recombinations 0.28 eV (22%) too high. In rev-vdW-DF2, 29 differences between them of over 0.2 eV (0.87 on average) were 58% off, and 86% had the right sign. So rev-vdW-DF2 missed our pass mark (0.2 eV and 25%, with differences under 50% off and 85% right in sign). RPBE met it. Trends between faces are barely tested. No measured case had a halogen, a precursor or a large ligand, or was on Mo or a silicide.", "A random 162 steps were searched again on PET-MAD alone, about three times as hard and from another seed. In rev-vdW-DF2 its top was over 0.1 eV lower (about 14% of a typical barrier) in 24, and that much higher in 11. Only 10 of the lower ones were converged saddles that lead to the products, and those were at most 0.5 eV lower.", "As a test of the program alone, VASP made r²SCAN+rVV10 single points on the same structures for 1099 steps of smaller fragments without spin. Its barriers differed from our DFT code's by a mean 0.004 eV (0.6% of their mean size), and by at most 0.03."], "outcome": "The top is a saddle that was converged on DFT's forces, with a negative curvature along its mode. DFT relaxations from its two sides gave the structures before and after it. Those could stop at 0.05 eV/Å, so either may be a shelf and no true minimum.", "top_above_the_reactants_eV": {"rev-vdW-DF2": 0.06, "r²SCAN+rVV10": 0.09, "optB88-vdW": 0.03, "RPBE": 0.11, "range": "0.08 eV, of values near zero (0.06 eV without RPBE)"}, "reaction_energy_eV": {"rev-vdW-DF2": -0.58, "r²SCAN+rVV10": -0.56, "optB88-vdW": -0.62, "RPBE": -0.58, "range": "0.06 eV, 10% of their mean size (0.06 eV without RPBE)", "signs": "agree"}, "rates": {"about": "By transition-state theory, at kT/h over the highest in free energy of the top and the two sides, with no tunnelling, diffusion or count of equivalent paths. Where two fragments meet, a constant is per site, and is to be multiplied by both coverages. The adsorbate's atoms vibrate harmonically on a rigid slab, with imaginary modes and those under 50 cm⁻¹ raised to that, which understates the entropy of what is loosely bound.", "°C": [200, 300, 400], "forward": {"rev-vdW-DF2_zero_point_change_to_the_top_eV": -0.02, "rev-vdW-DF2_prefactor_over_the_top_at_300_°C_per_s": "4.9e+12", "log10_rate_constant_per_s": {"rev-vdW-DF2": [12.2, 12.3, 12.4], "r²SCAN+rVV10": [11.9, 12.0, 12.2], "optB88-vdW": [12.5, 12.6, 12.6], "RPBE": [11.7, 11.9, 12.1], "range": [0.8, 0.7, 0.5], "range_without_RPBE": [0.6, 0.6, 0.4]}}, "backward": {"rev-vdW-DF2_zero_point_change_to_the_top_eV": 0.01, "rev-vdW-DF2_prefactor_over_the_top_at_300_°C_per_s": "2.2e+12", "log10_rate_constant_per_s": {"rev-vdW-DF2": [5.4, 6.6, 7.5], "r²SCAN+rVV10": [5.3, 6.5, 7.4], "optB88-vdW": [5.3, 6.5, 7.4], "RPBE": [4.9, 6.2, 7.1], "range": [0.5, 0.4, 0.4], "range_without_RPBE": [0.1, 0.1, 0.1]}}}, "in_rev-vdW-DF2": {"apart": {"SiH2F*": "Si to 3 Si and 2 Ti; H to 1 Ti (×2)", "F*": "F to 1 Ti", "SiH2*": "Si to 3 Si and 2 Ti; H to 1 Ti"}, "along_the_path": {"before": {"eV_against_the_top_on_the_structures_mesh": 0.0, "parting_F1–Si2_Å": 1.88, "bonded": "F to 1 Ti; Si to 3 Si and 2 Ti; H to 1 Ti"}, "top": {"eV_against_the_top_on_the_structures_mesh": 0.0, "parting_F1–Si2_Å": 1.97, "bonded": "F to 1 Ti; Si to 3 Si and 2 Ti; H to 1 Ti"}, "after": {"eV_against_the_top_on_the_structures_mesh": -0.47, "parting_F1–Si2_Å": 3.15, "bonded": "F to 1 Ti; Si to 3 Si and 2 Ti; H to 1 Ti"}}, "at_the_top": {"bonds_to_the_slab_Å": {"F1–Ti(s)": [2.0], "Si2–Si(s)": [2.43, 2.52, 2.64], "Si2–Ti(s)": [2.75, 2.86], "H3–Ti(s)": [1.96]}, "own_bonds_Å": {"F1–Si2": 1.97, "Si2–H3": 1.64, "Si2–H4": 1.49}, "bader_charge_e": -0.53, "bader_charges_e": {"F1": -0.8, "Si2": 1.51, "H3": -0.63, "H4": -0.6}, "work_function_eV": {"clean": 4.38, "with_it": 4.72}, "d_band_centre_of_the_bonded_atoms_when_clean_eV": 0.95, "largest_move_of_a_slab_atom_Å": 0.18, "wavenumbers_cm-1": "96i 143 184 227 271 409 511 591 822 1184 1360 2121", "structure_Å": "F1 0.00 0.00 1.88; Si2 0.53 1.79 1.25; H3 2.10 1.95 1.73; H4 -0.08 2.26 2.53; Ti(s) -0.65 -0.52 0.06; Si(s) 1.47 0.59 -0.76; Si(s) -1.39 1.85 -0.56; Si(s) 0.37 3.81 -0.09; Ti(s) 2.87 2.58 0.04"}}, "run_times": ["a search for a fragment's poses with the learned potential PET-MAD (76 atoms): 145 s on 16 vCPUs (AMD EPYC).", "a search for a step's saddles with the learned potential PET-MAD (76 atoms): 408 s on 16 vCPUs (AMD EPYC).", "rev-vdW-DF2 search for a saddle and its ends in our DFT code, with the learned potential PET-MAD choosing the steps, 2 runs (76 atoms): 253 to 517 s each on 16 vCPUs (AMD EPYC, Intel Xeon).", "rev-vdW-DF2 relaxation of a slab in our DFT code (72 atoms): 31 s on 16 vCPUs (AMD EPYC).", "rev-vdW-DF2 single point on a slab in our DFT code, with a search for lower electronic states, 3 runs (72 to 76 atoms): 14 to 344 s each on 16 vCPUs (AMD EPYC, Intel Xeon).", "r²SCAN+rVV10 single point on a slab in our DFT code, with a search for lower electronic states, 2 runs (72 to 76 atoms): 104 to 182 s each on 16 vCPUs (AMD EPYC, Intel Xeon).", "optB88-vdW single point on a slab in our DFT code, with a search for lower electronic states, 2 runs (72 to 76 atoms): 31 to 46 s each on 16 vCPUs (AMD EPYC).", "RPBE single point on a slab in our DFT code, with a search for lower electronic states, 2 runs (72 to 76 atoms): 40 to 48 s each on 16 vCPUs (Intel Xeon).", "searches for saddles and their ends with a learned potential, and not DFT (76 atoms): 18 s on one shared H100.", "rev-vdW-DF2 force constants of an adsorbate by finite differences in our DFT code (76 atoms): 283 s on 16 vCPUs (AMD EPYC)."]}